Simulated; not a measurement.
{"formula": "C20H22N4O6", "space_group": "P-1", "property": "orbital make-up of the electronic states", "method": {"name": "r²SCAN+rVV10, with Löwdin's projections of the states", "program": "our DFT code", "known_error": "In our tests on 61 crystals, our DFT code and VASP agreed within 0.05 eV on a centre and 1 point on a share nine times in ten, but another choice of orbitals often changes a share by 10 to 60% of itself, and typically moves a centre by 0.1 eV, or by 0.3 for an early metal's d and 0.7 for a metal's p."}, "notes": ["Our DFT code projects the states on free atoms' orbitals, made orthogonal by Löwdin's method, and our own script averages over energy, so counts and shares are approximate.", "A shell's centre is the mean energy of the middle 80% of its filled states, over all its element's atoms, and its marks are the means around their 10% and 90% points. Its count includes its share of the bonds, so a formally empty shell has one too.", "Energies are from the valence-band top, and states are counted down to −12 eV. A shell may have gaps between its marks, so its centre is a mean and needn't be a level. Weight in a distant band can pull a mark far out, and the centre too.", "The shares of the highest filled and the lowest empty state are means over any states that are degenerate with them. Those within 0.3 eV can differ, since a flatter band nearby can outweigh that state.", "The rest of the states lies in shells that aren't named, such as most elements' outer s, or in no orbital, as between the atoms.", "The remaining notes are on the crystal's structure and ground state.", "In a crystal of molecules, the gap in r²SCAN+rVV10 was typically 35 to 45% narrower than by G₀W₀ in our tests."], "caution": "Some of these results are doubtful; see the notes after them.", "values": {"filled_shells": {"C 2p": {"electrons_per_atom": 2.8, "centre_eV": -4.94, "lower_mark_eV": -9.3, "upper_mark_eV": -1.1}, "H 1s": {"electrons_per_atom": 0.6, "centre_eV": -5.56, "lower_mark_eV": -10.0, "upper_mark_eV": -3.2}, "O 2p": {"electrons_per_atom": 4.4, "centre_eV": -3.78, "lower_mark_eV": -8.4, "upper_mark_eV": -1.0}, "N 2p": {"electrons_per_atom": 2.7, "centre_eV": -5.78, "lower_mark_eV": -9.3, "upper_mark_eV": -1.8}}, "shares_within_0.3_eV_of_the_valence_band_top_percent": {"C 2p": 65, "O 2p": 33, "N 2p": 1, "the rest": 1}, "shares_within_0.3_eV_of_the_conduction_band_bottom_percent": {"O 2p": 44, "N 2p": 27, "C 2p": 26, "the rest": 3}, "shares_of_the_highest_filled_state_percent": {"C 2p": 66, "O 2p": 32, "N 2p": 1, "the rest": 1}, "shares_of_the_lowest_empty_state_percent": {"O 2p": 43, "C 2p": 28, "N 2p": 26, "the rest": 3}}, "structure": {"cell": {"a": 4.647, "b": 8.587, "c": 12.506, "alpha": 74.78, "beta": 82.86, "gamma": 76.05}, "sites": [["C", "2i", 0.0429, 0.0377, 0.2922], ["C", "2i", 0.0367, 0.6335, 0.0307], ["C", "2i", 0.0557, 0.7898, 0.4361], ["C", "2i", 0.0747, 0.7813, 0.0637], ["C", "2i", 0.0848, 0.0481, 0.6117], ["C", "2i", 0.1853, 0.4733, 0.0818], ["C", "2i", 0.3077, 0.9608, 0.2424], ["C", "2i", 0.3202, 0.712, 0.3885], ["C", "2i", 0.3869, 0.4421, 0.1725], ["C", "2i", 0.4448, 0.7972, 0.292], ["H", "2i", 0.0604, 0.8352, 0.7448], ["H", "2i", 0.092, 0.7557, 0.153], ["H", "2i", 0.1113, 0.115, 0.9604], ["H", "2i", 0.2618, 0.4688, 0.2481], ["H", "2i", 0.2896, -0.0098, 0.5731], ["H", "2i", 0.2799, 0.8181, 0.0242], ["H", "2i", 0.3143, 0.1507, 0.1161], ["H", "2i", 0.3508, 0.2611, 0.7468], ["H", "2i", 0.4246, 0.5857, 0.4259], ["H", "2i", 0.5036, 0.313, 0.1929], ["H", "2i", 0.4515, 0.4791, 0.8507], ["O", "2i", 0.0763, 0.5703, 0.5893], ["O", "2i", 0.3283, 0.2389, 0.4307], ["O", "2i", 0.4355, 0.0365, 0.1479], ["N", "2i", 0.0733, 0.2981, 0.4626], ["N", "2i", 0.1445, 0.3436, 0.0499]], "relaxed_in": "r²SCAN+rVV10", "starting_structure": "a measured one from the Crystallography Open Database"}, "ground_state": {"method": "r²SCAN+rVV10", "program": "our DFT code", "energy_above_hull_meV_per_atom": 300, "magnetic_order": "none"}, "notes_on_the_results": {"notes": ["What a shell has below the lowest energy that is counted, as in the 2s bands of N, O and F, is left out, so its count can be short. That limit may run through a band here, so the marks and centres of H 1s may depend on it.", "The remaining notes are on the crystal's structure and ground state.", "Its volume ends 9% smaller than in the measured structure from which it began. The calculation leaves out thermal and zero-point expansion."]}, "run_times": {"this_property": ["Our DFT code, r²SCAN+rVV10 single point with density of states (52 atoms, 54 k-points, 420-point k-mesh for the density of states): 85 s on 16 vCPUs (AMD EPYC)."]}}